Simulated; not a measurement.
{"formula": "Cu3Au4Ga2", "space_group": "C2/m", "property": "electric field gradients and quadrupole couplings", "method": {"name": "r²SCAN", "program": "dft", "known_error": "These runs use's own PAW data, which differ from the ground state's."}, "notes": ["The gradients are for atoms at rest. Vzz is the tensor's principal value of largest size. A coupling is the size of eQVzz/h, for the isotope's tabulated quadrupole moment Q (Stone, IAEA, INDC(NDS)-0833, 2021). A site's number counts its element's sites in the structure's order.", "Spin–orbit coupling is left out, which can move the gradients at and beside Au. In our tests it moved some heavy elements' by next to nothing, and Bi's in Bi₂Se₃ by over half."], "caution": "Some of these results are doubtful; see the notes after them.", "structure": {"cell": {"a": 8.499, "b": 3.986, "c": 8.213, "beta": 103.87}, "sites": [["Cu", "2a", 0, 0, 0], ["Cu", "4i", 0.3378, 0, 0.4509], ["Au", "4i", 0.0168, 0, 0.3345], ["Au", "4i", 0.3385, 0, 0.1086], ["Ga", "4i", 0.3177, 0, 0.7627]], "relaxed_in": "r²SCAN", "starting_structure": "a calculated one from the Alexandria database"}, "values": {"sites": {"Cu1": {"Vzz_1e21_V_per_m2": -1.34, "asymmetry": 0.46, "isotope": "63Cu", "quadrupole_coupling_size_MHz": 7.1, "highest_NQR_line_MHz": 3.67}, "Cu2": {"Vzz_1e21_V_per_m2": 1.6, "asymmetry": 0.73, "isotope": "63Cu", "quadrupole_coupling_size_MHz": 8.5, "highest_NQR_line_MHz": 4.62}, "Au1": {"Vzz_1e21_V_per_m2": -6.0, "asymmetry": 0.47, "Vzz_axis": "at 55° to its shortest bond (to Cu)", "isotope": "197Au", "quadrupole_coupling_size_MHz": 79.4, "highest_NQR_line_MHz": 41.2}, "Au2": {"Vzz_1e21_V_per_m2": 8.79, "asymmetry": 0.13, "Vzz_axis": "at 47° to its shortest bond (to Cu)", "isotope": "197Au", "quadrupole_coupling_size_MHz": 116, "highest_NQR_line_MHz": 58.3}, "Ga": {"Vzz_1e21_V_per_m2": 1.82, "asymmetry": 0.24, "isotope": "69Ga", "quadrupole_coupling_size_MHz": 7.53, "highest_NQR_line_MHz": 3.8}}}, "ground_state": {"method": "r²SCAN", "program": "dft", "energy_above_hull_meV_per_atom": 45, "magnetic_order": "none"}, "notes_on_the_results": {"notes": ["By Löwdin's projections in the DFT code, Au1's d orbitals hold 9.68 electrons, and dxy + dx²−y² − (dxz + dyz)/2 − dz² is −0.03, with z along the axis of Vzz; Au2's d orbitals hold 9.68 electrons, and dxy + dx²−y² − (dxz + dyz)/2 − dz² is 0.00, with z along the axis of Vzz. These counts move charge from anions to cations, so they compare only between sites with like neighbours, and to about 0.03 electron. A positive imbalance makes Vzz more positive, but uneven p orbitals, which aren't counted, often outweigh it.", "The gradient at Au1 and Au2 is less sure than the known error says. Those of linear gold(I) were 11 to 38% too small, and those of square-planar gold(III) up to 1.9 mm/s off, most of all where the measured one is near zero.", "At Cu1, Cu2 and Ga, a coarser mesh of k-points may change the gradient by up to a quarter, or by 0.04 × 10²¹ V/m² where it is small.", "The remaining notes are on the crystal's structure and ground state.", "The crystal's relaxation began in space group P-1 with 9 atoms in the primitive cell, and ended within 0.03 Å of the higher symmetry of space group C2/m."]}, "run_times": {"this_property": ["r²SCAN single point with electric field gradients (9 atoms, 3,402 k-points): 77 s on 16 vCPUs (Intel Xeon).", "r²SCAN single point with electric field gradients on a coarser k-mesh as a check (9 atoms, 1,568 k-points): 70 s on 16 vCPUs (Intel Xeon).", "r²SCAN single point (9 atoms, 756 k-points): 28 s on 16 vCPUs (AMD EPYC).", "Together these used 47 vCPU-minutes."]}}